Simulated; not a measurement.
{"subject": "Segregation of Mo in place of Si to the coincidence interface of tetragonal MoSi2(110) with N-terminated WC-type TaN(0001)", "series": ["Guests in place of Si at the coincidence interface of tetragonal MoSi2(110) with N-terminated WC-type TaN(0001), in which the guest changes", "Mo in place of Si at the interfaces of MoSi2 (C11b), in which the other material or the faces that meet changes"], "method": "Plane-wave PAW r²SCAN, at a cutoff of 510 eV, with no spin–orbit coupling, zero-point energy or entropy. The periodic cell has 141 sites and one guest for every 0.71 nm² of the interface, 9.0 Å from its images. Its size is fixed, and its second interface, whose atoms are held, is 14.3 Å away across the MoSi2. The learned potential PET-MAD proposed forms at the interface from 72 starts. r²SCAN relaxed 6 of those forms, mostly the likeliest to be lowest. The perfect crystal, in a cell of 81 sites, was searched likewise. A guest beside a vacancy wasn't tried, and a large one may lie lower there. Nor was it tried on the sites of the TaN or inside that, where it may lie lower. Relaxations ran to 0.015 eV/Å, looser than the program's default, on 6 k-points with a Gaussian smearing of 0.25 eV. Each energy is a single point on 33 k-points, at a smearing of 0.15 eV, with a search for lower electronic states, extrapolated to no smearing. In those the program solves a few k-points and interpolates to the rest, which isn't its default, and the search's trials take a coarser mesh. The other cells' meshes are about as dense. The other methods are such single points on r²SCAN's lowest structures, scaled to their own volume of MoSi2: PBEsol (480 eV, lengths × 0.9978) and RPBE (480 eV, lengths × 1.0101). Neighbours are an element's atoms up to 1.25 times as far as its nearest. A segregation energy is a form's energy less that of the guest's lowest form in the perfect crystal, so a negative one means that the interface binds it. The perfect crystal's lowest form was also relaxed in r²SCAN in a cell of 432 sites. That changes its lowest energy by -0.07 eV in r²SCAN, -0.08 eV in PBEsol and -0.06 eV in RPBE, and the segregation energies count from there. Whether the guest would dissolve or precipitate isn't tested.", "known_errors": "In our tests on 6 cases at interfaces, twice the area moved the lowest segregation energy by 0.04 eV on average (8% of the mean size, and at most 0.11 eV), and the change in the work of separation by 0.07 eV on average (8% of the mean size, and at most 0.18 eV). Harder searches on other potentials found a form over 0.05 eV lower, in the bulk or at the interface, in none of 20 random cases, and on the faces in 4 of 20. None of those tests had a compound wire or SiO2. In MoSi2 and WSi2 a defect's energy can converge slowly with the cell's size. So a weak binding's sign may differ at a lower coverage. ", "lab_check": "Too few measurements could be compared to pass or fail our segregation energies at interfaces. Against the only one, a loosely measured enthalpy at Al's interface with Al₂O₃, r²SCAN bound the guest too weakly, by 57% of the measured size.", "clean_interface": {"method": "r²SCAN", "surface_cells_of_wire_and_partner": [4, 9], "angle_between_their_shortest_lattice_vectors_deg": 0.1, "wire_strain_percent": 0, "partner_principal_strains_percent": [2.8, 2.5], "wire_thickness_A": 14.3, "partner_thickness_A": 10.6, "wire_atoms_in_a_full_layer": 12, "wire_atoms_added_at_the_interface": 6, "wires_outer_layers": [{"atoms": 6, "spacing_from_the_partners_first_layer_A": 1.35}, {"atoms": 12, "spacing_from_the_partners_first_layer_A": 3.45}], "pairs_across_the_interface": {"Mo-N": {"shortest_A": 2.06, "within_2.7_A": {"pairs_per_nm2": 8.5, "mean_A": 2.26}}, "Mo-Ta": {"shortest_A": 2.85, "within_3.89_A": {"pairs_per_nm2": 7.1, "mean_A": 3.18}}, "Si-N": {"shortest_A": 1.71, "within_2.18_A": {"pairs_per_nm2": 9.9, "mean_A": 1.8}}, "Si-Ta": {"shortest_A": 2.56, "within_3.37_A": {"pairs_per_nm2": 7.1, "mean_A": 2.83}}}, "work_of_separation_J_m2": 3.42, "parted_face": "The faces keep the interface's own arrangement or number of atoms, so they aren't both perfect.", "work_of_adhesion_against_a_perfect_face_J_m2": 2.63, "work_of_parting_one_layer_within_the_wire_J_m2": 4.0, "found_by": "learned potentials' searches over translations and the number of the wire's formula units, with the lowest forms relaxed in r²SCAN. The orientation and termination were chosen, and the interface was kept sharp.", "antisites": "The clean interface already has Si near a site of the crystal's Mo (0.3 Å from the plane). Sites here are named by their atoms in the clean cell. So a guest or vacancy in such an atom's place is really on the other sublattice, and its binding includes that antisite's removal, while the other element in its place restores the crystal's order."}, "in_the_perfect_crystal": [{"form": "in place of Si", "r²SCAN": {"site_without_the_guest": {"neighbours": "9 Si at a mean 2.88 Å and 5 Mo at a mean 2.60 Å", "Voronoi_volume_A3": 13.4}, "guest_to_neighbours_A": {"Mo": [2.56, 2.67, 2.67, 2.67, 2.67], "Si": [2.65, 2.65, 2.65, 2.65, 2.67, 3.18, 3.18, 3.19, 3.19]}, "guest_Voronoi_volume_A3": 13.9, "largest_move_of_the_host_A": 0.06, "guest_Bader_charge_e": 0.44, "guest_Hirshfeld_moment_muB": 0.85}, "PBEsol": {"guest_Hirshfeld_moment_muB": 0.55}, "RPBE": {"guest_Hirshfeld_moment_muB": 0.68}}], "at_the_interface": [{"form": "in place of Si, 0.4 Å from the plane, towards the TaN (the tightest site)", "such_places_per_nm2": 1.41, "r²SCAN": {"site_without_the_guest": {"neighbours": "3 N at a mean 1.84 Å", "Voronoi_volume_A3": 13.0}, "guest_to_neighbours_A": {"N": [1.92, 1.97, 2.0], "Mo": [2.62, 3.24]}, "guest_Voronoi_volume_A3": 14.1, "largest_move_of_the_host_A": 0.18, "guest_Bader_charge_e": 1.43, "guest_Hirshfeld_moment_muB": 0.0, "segregation_energy_eV": -3.23}, "PBEsol": {"guest_Hirshfeld_moment_muB": 0.0}, "RPBE": {"guest_Hirshfeld_moment_muB": 0.0}}, {"form": "in place of Si, on the plane", "such_places_per_nm2": 1.41, "r²SCAN": {"site_without_the_guest": {"neighbours": "1 N at a mean 1.71 Å and 2 Si at a mean 2.31 Å", "Voronoi_volume_A3": 16.0}, "guest_off_that_site_A": 1.32, "guest_to_neighbours_A": {"N": [1.93, 2.09], "Si": [2.46, 2.84, 2.93], "Mo": [2.66, 2.88]}, "guest_Voronoi_volume_A3": 14.2, "largest_move_of_the_host_A": 0.22, "guest_Bader_charge_e": 1.09, "guest_Hirshfeld_moment_muB": 0.0, "segregation_energy_eV": -3.11}}, {"form": "off its site, 0.7 Å from the plane, with one Si site left empty 1.6 Å away", "such_places_per_nm2": 1.41, "r²SCAN": {"site_without_the_guest": {"neighbours": "4 Si at a mean 2.55 Å and 4 Mo at a mean 2.60 Å", "Voronoi_volume_A3": 15.7}, "guest_off_that_site_A": 1.55, "guest_to_neighbours_A": {"N": [1.99], "Si": [2.59, 2.77, 2.86, 2.88, 2.9], "Mo": [2.71, 2.92]}, "guest_Voronoi_volume_A3": 16.7, "largest_move_of_the_host_A": 1.16, "guest_Bader_charge_e": 0.88, "guest_Hirshfeld_moment_muB": 0.0, "segregation_energy_eV": -2.6}}, {"form": "in place of Si, 0.9 Å from the plane (the roomiest site)", "such_places_per_nm2": 1.41, "r²SCAN": {"site_without_the_guest": {"neighbours": "4 Si at a mean 2.54 Å and 4 Mo at a mean 2.61 Å", "Voronoi_volume_A3": 16.4}, "guest_off_that_site_A": 1.12, "guest_to_neighbours_A": {"N": [2.2], "Mo": [2.62, 2.89, 3.02], "Si": [2.65, 2.7, 2.77, 2.81, 3.08]}, "guest_Voronoi_volume_A3": 17.2, "largest_move_of_the_host_A": 0.25, "guest_Bader_charge_e": 0.75, "guest_Hirshfeld_moment_muB": 0.48, "segregation_energy_eV": -2.55}}, {"form": "off its site, 0.3 Å from the plane, towards the TaN, with one Si site left empty 2.0 Å away", "such_places_per_nm2": 1.41, "r²SCAN": {"site_without_the_guest": {"neighbours": "2 N at a mean 1.81 Å and 2 Mo at a mean 2.61 Å", "Voronoi_volume_A3": 13.9}, "guest_off_that_site_A": 2.0, "guest_to_neighbours_A": {"N": [1.97, 1.98, 2.12]}, "guest_Voronoi_volume_A3": 13.9, "largest_move_of_the_host_A": 0.24, "guest_Bader_charge_e": 1.33, "guest_Hirshfeld_moment_muB": 0.0, "segregation_energy_eV": -2.54}}, {"form": "in place of Si, 0.7 Å from the plane", "such_places_per_nm2": 1.41, "r²SCAN": {"site_without_the_guest": {"neighbours": "4 Si at a mean 2.63 Å, 5 Mo at a mean 2.65 Å and 3 N at a mean 3.92 Å", "Voronoi_volume_A3": 15.5}, "guest_off_that_site_A": 1.36, "guest_to_neighbours_A": {"N": [2.04], "Mo": [2.46, 2.68, 2.94], "Si": [2.54, 2.69, 2.8, 2.83]}, "guest_Voronoi_volume_A3": 16.1, "largest_move_of_the_host_A": 0.33, "guest_Bader_charge_e": 0.69, "guest_Hirshfeld_moment_muB": 0.0, "segregation_energy_eV": -2.05}}], "lowest_form": {"segregation_energy_eV": {"r²SCAN": -3.23, "PBEsol": -3.37, "RPBE": -3.14}, "agreement": "The methods agree on the sign. In r²SCAN, PBEsol and RPBE the interface binds the guest. They span 0.23 eV, or 7% of the largest."}, "cohesion": {"method": "The cell is parted between its two materials by 13 Å of vacuum, with a dipole correction, and relaxed. The change in the work of separation is the guest's energy on the faces less that in its lowest form at the interface (Rice and Wang's measure), so a positive one strengthens it and a negative one embrittles it. This is ideal brittle parting, with no plasticity, and it matters only as far as the guest gathers there. r²SCAN relaxed 7 of the potential's forms on the faces. The two materials stay joined at the cell's second interface.", "lab_check": "This sort missed its lab check, of the sign of a guest's effect on adhesion. With the guest in the lowest form that counted on either face, r²SCAN (in some cases r²SCAN+rVV10) had the right sign in 12 of 13 cases where it lowers a measured adhesion, and in 6 of 11 where it raises one (3 of 11 before we found values on oxides' faces unsound, and stopped counting them). With the guest kept on the wire's face those were 9 of 13 and 9 of 11. Most of the measurements are loose, and a bare face can be far more reactive than a real one.", "doubts": ["Some of these results are doubtful; see the notes after them."], "with_the_guest_on_the_face_of_the_wire": {"form": "in place of Si, 1.5 Å beneath the outermost plane of the face of MoSi2", "r²SCAN": {"site_without_the_guest": {"neighbours": "6 Si at a mean 2.75 Å and 4 Mo at a mean 2.58 Å", "Voronoi_volume_A3": 16.5}, "guest_off_that_site_A": 0.93, "guest_to_neighbours_A": {"Si": [2.61, 2.63, 2.63, 2.68, 2.69, 3.25], "Mo": [2.72, 2.78, 2.79, 3.21]}, "guest_Voronoi_volume_A3": 19.0, "largest_move_of_the_host_A": 0.68, "guest_Bader_charge_e": 0.49, "guest_Hirshfeld_moment_muB": 0.0, "change_in_work_function_eV": 0.12, "segregation_energy_eV": -3.72}, "PBEsol": {"guest_Hirshfeld_moment_muB": 0.0}, "RPBE": {"guest_Hirshfeld_moment_muB": 0.0}, "change_in_work_of_separation_eV_per_guest": {"r²SCAN": -0.49, "PBEsol": -0.35, "RPBE": -0.35}}, "with_the_guest_on_the_face_of_the_other_material": {"form": "0.9 Å beyond the outermost plane of the face of TaN, with one Si site left empty on the other face", "r²SCAN": {"site_without_the_guest": {"neighbours": "3 Si at a mean 2.63 Å and 2 Mo at a mean 2.53 Å"}, "guest_to_neighbours_A": {"N": [1.9, 1.91, 1.91]}, "largest_move_of_the_host_A": 1.19, "guest_Bader_charge_e": 1.44, "guest_Hirshfeld_moment_muB": 0.0, "change_in_work_function_eV": -1.68}, "PBEsol": {"guest_Hirshfeld_moment_muB": 0.0}, "RPBE": {"guest_Hirshfeld_moment_muB": 0.0}}, "notes_on_the_results": {"doubts": ["In r²SCAN, on the faces, the cell without the guest is magnetic, which may be an artefact.", "So its faces are metastable, and the value of a guest that disturbs them is unsure by up to about 0.9 eV."]}}, "structure": {"about": "The lowest form at the interface, relaxed in r²SCAN, in Å, from the guest outwards. The interface is normal to z.", "cell": [[9.035, 0.0, 0.0], [4.496, 7.837, 0.0], [0.503, -0.389, 24.841]], "atoms": "Mo 0.00 0.00 0.00; N 1.45 -0.86 0.92; N -1.51 -0.89 0.90; N -0.03 1.79 0.89; Mo -0.26 -0.36 -2.58; Ta 1.50 0.88 2.20; Ta -0.03 -1.79 2.20; Ta -1.57 0.91 2.19; Mo -1.82 -2.66 -0.38; Si -0.22 2.18 -2.44; Si 1.92 0.89 -2.59; Si 1.96 -1.64 -2.49; N 3.00 1.74 0.93; Si 3.02 1.82 -0.78; N -0.06 -3.49 0.97; N -2.99 1.88 0.91; Si -2.47 1.01 -2.52; Mo 0.18 3.76 -0.55; Si -0.15 -2.98 -2.40; Si -2.54 -1.49 -2.48; N 1.47 -0.87 3.66; N -0.05 1.72 3.66; Ta 2.96 -1.75 2.15; N -1.53 -0.87 3.68; Ta -0.05 3.45 2.25; Ta -3.03 -1.74 2.24; Si -2.64 3.23 -0.19; Si -4.16 -1.49 -0.62; N -4.53 -0.92 0.97; N -3.05 -3.52 1.04; Mo 2.05 3.55 -2.54; Si 0.88 0.32 -4.82; Mo 4.23 -0.23 -2.62; N 2.99 1.73 3.64; Mo -2.46 3.60 -2.57; Ta 4.52 0.87 2.15; Si -1.35 -0.98 -4.79; N -3.06 1.74 3.66; Ta 2.99 3.47 2.21; N -0.04 -3.49 3.70; Mo -1.35 1.64 -4.78; Ta 1.47 0.86 5.06; Ta -0.04 -1.75 5.07; Ta -1.55 0.86 5.08; Mo 0.90 -2.29 -4.79; Si 4.40 2.33 -2.59; Si 0.91 2.95 -4.74; Si 3.15 -0.96 -4.77; N -4.55 -0.88 3.65; N -3.04 -3.48 3.69; Mo 3.15 1.66 -4.79; Si -3.62 0.35 -4.77; Si -1.34 -3.58 -4.73; Ta 2.98 -1.74 5.07; Ta -0.05 3.48 5.09; Si -4.88 -2.79 -2.57; Ta -3.05 -1.75 5.10; Mo -3.60 -2.28 -4.76; N 1.47 -0.87 6.47; N -0.05 1.73 6.47; N -1.54 -0.88 6.50; Ta 4.48 0.86 5.07; Ta 2.96 3.47 5.08; Mo -0.22 -0.31 -7.05; N -6.04 -3.58 0.92; Ta 5.95 3.52 2.28; N 2.97 1.73 6.47; N -0.05 -3.50 6.47; N -3.06 1.73 6.49; Si -0.23 2.30 -7.03; Si 2.05 1.00 -7.05; Si 2.02 -1.63 -7.04; Si -2.47 1.00 -7.03; Si -0.20 -2.92 -7.04; Si -2.49 -1.63 -7.04; Si 5.44 2.96 -4.80; N -6.05 -3.48 3.67; N -3.05 -3.49 6.48; N -4.56 -0.88 6.51; Ta -0.02 -1.77 7.91; Ta 1.45 0.88 7.92; Mo 2.03 3.61 -7.04; Ta -1.56 0.86 7.98; Mo -2.49 3.61 -7.05; Si -5.86 -3.59 -4.79; Mo -4.74 -0.32 -7.03; Si 4.28 2.30 -7.04; Ta 5.97 3.48 5.09; Ta -0.04 3.46 7.93; Ta 2.95 -1.76 7.94; Ta -3.06 -1.76 8.01; Si -4.72 -2.92 -7.04; Ta 2.93 3.45 7.92; Ta 4.46 0.85 8.00; N -0.07 1.72 9.12; N -1.42 -0.97 9.14; Si 0.90 0.33 -9.32; N 1.42 -0.91 9.25; Si -1.32 -0.96 -9.31; N -6.05 -3.49 6.49; Mo -1.35 1.65 -9.29; Mo 0.92 -2.27 -9.32; N 2.94 1.73 9.13; Si 0.93 2.97 -9.29; N -3.07 1.88 9.14; N -0.04 -3.50 9.20; Si 3.17 -0.96 -9.29; Mo 3.17 1.65 -9.29; Si -3.63 0.33 -9.28; Si -1.34 -3.58 -9.29; Mo -3.60 -2.26 -9.29; N -3.06 -3.52 9.13; N -4.68 -0.95 9.22; Ta 5.97 3.50 7.91; Si -0.99 -1.28 10.86; Si 1.44 -0.07 10.90; Mo -0.79 1.30 11.08; Si 5.43 2.97 -9.31; Mo 1.43 -2.65 10.79; Si -0.75 -3.91 10.85; Si -5.87 -3.58 -9.32; Mo -0.21 -0.30 -11.60; Si 3.78 -1.28 10.92; N -6.10 -3.51 9.26; Si 1.40 2.57 11.26; Si -0.24 2.30 -11.51; Si -3.04 -0.01 11.35; Si -2.44 1.02 -11.45; Mo 3.62 1.31 11.11; Si 2.05 1.00 -11.56; Mo -3.08 -2.71 11.11; Si 2.02 -1.63 -11.62; Si -2.46 -1.64 -11.56; Si -0.17 -2.90 -11.68; Mo 2.05 3.62 -11.51; Mo -2.48 3.62 -11.59; Mo -4.75 -0.31 -11.52; Si 4.27 2.34 -11.56; Si 5.90 2.41 10.85; Si -5.37 -3.91 10.91; Si -4.72 -2.90 -11.56"}, "run_times": ["relaxations with the learned potential PET-MAD, which propose the guest's sites, 3 runs (81 to 141 atoms): 51 to 295 s each on 16 vCPUs (AMD EPYC).", "r²SCAN relaxation, 25 runs (81 to 141 atoms): 67 to 1,879 s each on 8 vCPUs (AMD EPYC, Intel Xeon).", "r²SCAN single point, with a search for lower electronic states, in the DFT code, 3 runs (81 atoms): 231 to 659 s each on 8 vCPUs (AMD EPYC).", "r²SCAN single point, with a search for lower electronic states, in the DFT code (81 atoms): 121 s on 16 vCPUs (AMD EPYC).", "PBEsol stresses of the perfect crystal, for its lattice, in the DFT code (3 atoms): 20 s on 16 vCPUs (AMD EPYC).", "PBEsol single point, with a search for lower electronic states, in the DFT code (81 atoms): 225 s on 16 vCPUs (Intel Xeon).", "PBEsol single point, with a search for lower electronic states, in the DFT code, 3 runs (81 atoms): 78 to 196 s each on 8 vCPUs (AMD EPYC).", "RPBE stresses of the perfect crystal, for its lattice, in the DFT code (3 atoms): 19 s on 16 vCPUs (AMD EPYC).", "RPBE single point, with a search for lower electronic states, in the DFT code (81 atoms): 164 s on 16 vCPUs (Intel Xeon).", "RPBE single point, with a search for lower electronic states, in the DFT code, 3 runs (81 atoms): 99 to 208 s each on 8 vCPUs (AMD EPYC).", "r²SCAN single point, with a search for lower electronic states, in the DFT code, 10 runs (141 atoms): 44 to 127 s each on one H200.", "PBEsol single point, with a search for lower electronic states, in the DFT code, 5 runs (141 atoms): 23 to 45 s each on one H200.", "RPBE single point, with a search for lower electronic states, in the DFT code, 5 runs (141 atoms): 24 to 45 s each on one H200.", "r²SCAN single point, with a search for lower electronic states, in the DFT code, 3 runs (81 to 432 atoms): 16 to 69 s each on one H100.", "rev-vdW-DF2 stresses of the perfect crystal, for its lattice, in the DFT code (3 atoms): 36 s on 16 vCPUs (Intel Xeon).", "rev-vdW-DF2 single point, with a search for lower electronic states, in the DFT code, 2 runs (81 atoms): 112 to 136 s each on 8 vCPUs (AMD EPYC).", "r²SCAN relaxation (432 atoms): 32 s on one H100.", "PBEsol single point, with a search for lower electronic states, in the DFT code, 2 runs (432 atoms): 35 s each on one H100.", "RPBE single point, with a search for lower electronic states, in the DFT code, 2 runs (432 atoms): 29 to 32 s each on one H100.", "rev-vdW-DF2 single point, with a search for lower electronic states, in the DFT code, 2 runs (432 atoms): 34 to 38 s each on one H100."]}